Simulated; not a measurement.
{"formula": "RbSi", "space_group": "I4_1/acd", "property": "relaxed structure and formation energy", "method": {"name": "r²SCAN", "program": "dft", "known_error": "On alloys and other crystals with few anions or none in our tests, it missed measured formation enthalpies by 0.05 eV per atom and volumes by 1.5% on average. Its competing phases and elements may have used any of our builds. Put on one zero, their energies agreed within 0.13 meV per atom in nine of ten, but about one magnetic run in fifty ended in another state."}, "notes": ["A learned potential took the relaxation's first steps, and DFT finished it. No distortion of lower symmetry was looked for, except any that an order of spins or orbitals brings, so the crystal may be unstable against one.", "The hull is built from a list of measured and predicted phases of these elements, in the same method. Most of those were relaxed by a learned potential and then loosely by DFT, which in a few left the potential's cell as it was.", "A label such as Rb1 counts that element's sites, in the structure's order.", "The formation energy is relative to bcc Rb and diamond Si.", "A real form can lie above another if it is made at high pressure or temperature. DFT can also misrank two forms, as r²SCAN puts rutile above anatase, and hcp Co above bcc.", "The gap in r²SCAN is typically 20 to 30% too narrow, by our tests."], "structure": {"origin_choice": 2, "cell": {"a": 10.97, "c": 17.865}, "sites": [["Rb", "16e", 0.1436, 0, 0.25], ["Rb", "16f", 0.1208, 0.3708, 0.125], ["Si", "32g", 0.0592, 0.1566, 0.4225]], "relaxed_in": "r²SCAN", "before_relaxation": {"source": "a calculated one from the Materials Project", "space_group": "I4_1/acd", "origin_choice": 2, "cell": {"a": 10.975, "c": 17.863}, "sites": [["Rb", "16e", 0.1432, 0, 0.25], ["Rb", "16f", 0.1209, 0.3709, 0.125], ["Si", "32g", 0.0586, 0.1563, 0.4225]]}}, "values": {"formation_energy_eV_per_atom": -0.114, "energy_above_hull_meV_per_atom": 13, "cohesive_energy_eV_per_atom": 2.82, "band_gap_eV": 1.5, "gap_is_direct": false, "least_direct_gap_eV": 1.7, "density_g_per_cm3": 2.81, "volume_Å3_per_atom": 33.59, "magnetic_order": "none", "dimensions_of_bonding": 3, "is_polar": false, "nearest_neighbours_Å": {"Si–Si": 2.41, "Rb–Si": 3.61}, "neighbours": {"Rb1": "8 Si at 3.61 to 3.82 Å and 4 Rb (2 at 3.70 and 2 at 3.93 Å)", "Rb2": "6 Si (2 at 3.62, 2 at 3.69 and 2 at 3.80 Å) and 5 Rb (2 at 3.70, 1 at 3.75 and 2 at 3.93 Å)", "Si": "3 Si (2 at 2.41 and 1 at 2.43 Å) and 7 Rb at 3.61 to 3.82 Å"}, "lowest_mixture_of_other_formulas": [{"formula": "Rb", "share_of_atoms": 0.5}, {"formula": "Si", "share_of_atoms": 0.5}], "energy_above_that_mixture_meV_per_atom": -114}, "measured": ["Measured on RbSi (P-43n): volume 34.66 Å³/atom (293 K, diffraction)."], "notes_on_the_results": {"notes": ["The crystal lies 13 meV per atom above another structure of this formula, a measured one (COD 8102922) in space group P-43n. That structure has a formation energy of −0.127 eV per atom and 35.1 Å³ per atom, and is listed with 64 atoms in its primitive cell. On its own mesh of k-points, that structure's gap is 1.7 eV in r²SCAN.", "The relaxed crystal is itself among the listed phases, one from the Materials Project, and the Materials Project or the COD lists a sample in its space group.", "No moments survive from a start with parallel spins.", "The band gap is indirect, from Γ to the zone-boundary point k = (0.5, 0.5, 0). The least direct gap lies at a point near k = (0.49, 0.49, 0). Here k is in the reciprocal axes of the conventional cell."]}, "run_times": {"relaxation_and_ground_state": ["The learned potential PET-MAD, first guess at the structure, which DFT may not use (32 atoms): 12 s on 4 vCPUs (AMD EPYC).", "r²SCAN single point, 2 runs (32 atoms): 10 s (75 k-points) and 12 s (16 k-points, spin-polarised) on 16 vCPUs (AMD EPYC).", "r²SCAN relaxation (32 atoms, 16 k-points, 4 steps): 11 s on 16 vCPUs (AMD EPYC).", "r²SCAN single point with band energies, 3 runs (32 atoms, 16 k-points): from 12 s (bands at 19 k-points) to 22 s (bands at 32 k-points) on 16 vCPUs (AMD EPYC), summing to 49 s.", "Together these used 23 vCPU-minutes."]}}